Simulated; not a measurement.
{"formula": "Zr4CuC2N", "space_group": "R-3m", "property": "relaxed structure and formation energy", "method": {"name": "r²SCAN", "program": "dft", "known_error": "On alloys and other crystals with few anions or none in our tests, it missed measured formation enthalpies by 0.05 eV per atom and volumes by 1.5% on average. Its competing phases and elements may have used any of our builds. Put on one zero, their energies agreed within 0.13 meV per atom in nine of ten, but about one magnetic run in fifty ended in another state."}, "notes": ["A learned potential took the relaxation's first steps, and DFT finished it. No distortion of lower symmetry was looked for, except any that an order of spins or orbitals brings, so the crystal may be unstable against one.", "The hull is built from a list of measured and predicted phases of these elements, in the same method. Most of those were relaxed by a learned potential and then loosely by DFT, which in a few left the potential's cell as it was.", "In our tests the cohesive energies of 22 transition metals missed by 0.4 eV per atom on average, and a compound carries its elements' errors in proportion.", "The states at the Fermi level are averaged over about 0.1 eV.", "A label such as Zr1 counts that element's sites, in the structure's order.", "The formation energy is relative to ω-Zr (lower in r²SCAN than its usual form), fcc Cu, graphite and N₂ molecules.", "Our list of phases has no other structure of this formula, so none was compared."], "values": {"formation_energy_eV_per_atom": -1.01, "energy_above_hull_meV_per_atom": 90, "cohesive_energy_eV_per_atom": 6.84, "band_gap_eV": 0.0, "states_at_fermi_level_per_eV_per_atom": 0.5, "unenhanced_sommerfeld_coefficient_mJ_per_K2_per_mol_of_atoms": 1.18, "density_g_per_cm3": 6.82, "volume_Å3_per_atom": 14.19, "magnetic_order": "none", "dimensions_of_bonding": 3, "is_polar": false, "nearest_neighbours_Å": {"Zr–C": 2.3, "Zr–N": 2.34, "Zr–Cu": 2.76}, "neighbours": {"Zr1": "3 N at 2.34 Å, 3 C at 2.34 Å and 12 Zr (3 at 3.25, 3 at 3.30 and 6 at 3.32 Å) [ZrN₃C₃ octahedron]", "Zr2": "3 C at 2.30 Å, 3 Cu at 2.76 Å and 9 Zr (3 at 3.25 and 6 at 3.32 Å)", "Cu": "6 Zr at 2.76 Å and 6 Cu at 3.32 Å", "C": "6 Zr (3 at 2.30 and 3 at 2.34 Å)", "N": "6 Zr at 2.34 Å"}, "lowest_mixture_of_other_formulas": [{"formula": "Zr6C3N2", "space_group": "C2/m", "share_of_atoms": 0.616, "formation_energy_eV_per_atom": -1.358, "structure_is_by_analogy": true}, {"formula": "Zr14Cu51", "space_group": "P-6", "share_of_atoms": 0.159, "formation_energy_eV_per_atom": -0.176, "structure_is_from": "the Materials Project"}, {"formula": "Zr6C3N", "space_group": "C2/m", "share_of_atoms": 0.131, "formation_energy_eV_per_atom": -1.103, "structure_is_from": "our own calculations"}, {"formula": "Zr6C5", "space_group": "C2/m", "share_of_atoms": 0.094, "formation_energy_eV_per_atom": -0.975, "structure_is_from": "Alexandria"}], "energy_above_that_mixture_meV_per_atom": 90}, "structure": {"cell": {"a": 3.318, "c": 35.743}, "sites": [["Zr", "6c", 0, 0, 0.1291], ["Zr", "6c", 0, 0, 0.3891], ["Cu", "3a", 0, 0, 0], ["C", "6c", 0, 0, 0.2419], ["N", "3b", 0, 0, 0.5]], "relaxed_in": "r²SCAN", "before_relaxation": {"source": "a calculated one, made by putting other elements into a structure from the Materials Project or the Crystallography Open Database and relaxing it with the learned potential PET-OMat", "space_group": "R-3m", "cell": {"a": 3.311, "c": 36.145}, "sites": [["Zr", "6c", 0, 0, 0.1296], ["Zr", "6c", 0, 0, 0.3904], ["Cu", "3a", 0, 0, 0], ["C", "6c", 0, 0, 0.2412], ["N", "3b", 0, 0, 0.5]]}}, "notes_on_the_results": {"notes": ["Through its 3 C and 3 N, Zr1 shares edges with 12 Zr, and corners with 6 Zr (Zr–C/N–Zr 179 to 180°). Through its 3 C, Zr2 shares edges with 3 Zr, and corners with 9 Zr (Zr–C–Zr 92 to 179°). That count leaves out Cu.", "No lower state came from starting with parallel spins."]}, "run_times": {"relaxation_and_ground_state": ["The learned potential PET-MAD, first guess at the structure, which DFT may not use (8 atoms): 14 s on 4 vCPUs (AMD EPYC).", "r²SCAN single point, 5 runs (8 atoms): from 5 s (100 k-points, spin-polarised) to 19 s (1,024 k-points) on 4 vCPUs, summing to 44 s.", "r²SCAN relaxation (8 atoms, 432 k-points, 6 steps): 15 s on 4 vCPUs (Intel Xeon 6975P-C).", "r²SCAN single point with band energies (8 atoms, 432 k-points, bands at 208 k-points): 18 s on 4 vCPUs (Intel Xeon 6975P-C).", "Together these used 6.1 vCPU-minutes."]}}